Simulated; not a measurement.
{"formula": "CaPd4B", "space_group": "Pnma", "property": "relaxed structure and formation energy", "method": {"name": "r²SCAN", "program": "dft", "known_error": "On alloys and other crystals with few anions or none in our tests, it missed measured formation enthalpies by 0.05 eV per atom and volumes by 1.5% on average. Its competing phases and elements may have used any of our builds. Put on one zero, their energies agreed within 0.13 meV per atom in nine of ten, but about one magnetic run in fifty ended in another state."}, "notes": ["A learned potential took the relaxation's first steps, and DFT finished it. No distortion of lower symmetry was looked for, except any that an order of spins or orbitals brings, so the crystal may be unstable against one.", "The hull is built from a list of measured and predicted phases of these elements, in the same method. Most of those were relaxed by a learned potential and then loosely by DFT, which in a few left the potential's cell as it was.", "In our tests the cohesive energies of 22 transition metals missed by 0.4 eV per atom on average, and a compound carries its elements' errors in proportion.", "The states at the Fermi level are averaged over about 0.1 eV.", "A label such as Pd1 counts that element's sites, in the structure's order.", "The formation energy is relative to fcc Ca, fcc Pd (ferromagnetic in r²SCAN, unlike the real metal; the moments lower that metal by about 10 meV per Pd atom) and α-rhombohedral B."], "caution": "Some of these results are doubtful; see the notes after them.", "structure": {"cell": {"a": 6.044, "b": 5.432, "c": 11.729}, "sites": [["Ca", "4c", 0.1913, 0.25, 0.1592], ["Pd", "4c", 0.1214, 0.25, 0.7341], ["Pd", "4c", 0.4429, 0.25, 0.5561], ["Pd", "8d", 0.1613, 0.5003, 0.4113], ["B", "4c", 0.1025, 0.25, 0.553]], "relaxed_in": "r²SCAN", "before_relaxation": {"source": "a guess, made by putting other elements into another crystal's structure, and relaxing or resizing it with learned potentials", "space_group": "Pnma", "cell": {"a": 6.029, "b": 5.441, "c": 11.736}, "sites": [["Ca", "4c", 0.1886, 0.25, 0.1609], ["Pd", "4c", 0.1237, 0.25, 0.7359], ["Pd", "4c", 0.4462, 0.25, 0.5533], ["Pd", "8d", 0.1567, 0.5, 0.4107], ["B", "4c", 0.1069, 0.25, 0.5545]]}}, "values": {"formation_energy_eV_per_atom": -0.562, "energy_above_hull_meV_per_atom": 31, "cohesive_energy_eV_per_atom": 4.67, "band_gap_eV": 0.0, "states_at_fermi_level_per_eV_per_atom": 0.29, "unenhanced_sommerfeld_coefficient_mJ_per_K2_per_mol_of_atoms": 0.68, "density_g_per_cm3": 8.22, "volume_Å3_per_atom": 16.05, "magnetic_order": "none", "dimensions_of_bonding": 3, "is_polar": false, "nearest_neighbours_Å": {"Pd–B": 2.06, "Ca–Pd": 2.94}, "neighbours": {"Ca": "15 Pd at 2.94 to 3.58 Å, 3 B (2 at 3.24 and 1 at 3.52 Å) and 2 Ca at 3.70 Å", "Pd1": "1 B at 2.13 Å, 8 Pd at 2.69 to 3.05 Å and 4 Ca (2 at 3.07 and 2 at 3.54 Å)", "Pd2": "1 B at 2.06 Å, 8 Pd at 2.69 to 3.10 Å and 3 Ca (1 at 2.94 and 2 at 3.08 Å)", "Pd3": "2 B at 2.13 and 2.18 Å (97° apart), 7 Pd at 2.71 to 2.85 Å and 4 Ca (2 at 3.26, 1 at 3.33 and 1 at 3.58 Å)", "B": "6 Pd (1 at 2.06, 3 at 2.13 and 2 at 2.18 Å) and 2 Ca at 3.24 Å"}, "lowest_mixture_of_other_formulas": [{"formula": "Ca2Pd6B", "space_group": "Fm-3m", "share_of_atoms": 0.75, "formation_energy_eV_per_atom": -0.699, "structure_is_from": "Alexandria"}, {"formula": "Pd2B", "space_group": "Pnnm", "share_of_atoms": 0.25, "formation_energy_eV_per_atom": -0.277, "structure_is_from": "the Materials Project"}], "energy_above_that_mixture_meV_per_atom": 31}, "notes_on_the_results": {"notes": ["Learned potentials relaxed some other structures of this formula and put them higher, and DFT didn't calculate them, so one may still be lower. The nearest is in space group P6/mmm, and is estimated to lie about 10 meV per atom higher.", "The relaxed crystal is itself among the listed phases, one built by analogy with a form of SrPd₄B.", "No lower state came from starting with parallel spins."]}, "run_times": {"relaxation_and_ground_state": ["The learned potential PET-MAD, first guess at the structure, which DFT may not use (24 atoms): 14 s on 4 vCPUs (AMD EPYC).", "r²SCAN single point, 2 runs (24 atoms): 41 s (100 k-points, light settings) and 60 s (24 k-points, spin-polarised) on 4 vCPUs (Intel Xeon).", "r²SCAN single point, 3 runs (24 atoms): from 15 s to 66 s (both of those: 100 k-points, spin-polarised, light settings) on 16 vCPUs, summing to 99 s.", "r²SCAN relaxation (24 atoms, 108 k-points, 4 steps): 33 s on 16 vCPUs (Intel Xeon).", "r²SCAN single point with band energies (24 atoms, 120 k-points, bands at 140 k-points): 51 s on 16 vCPUs (Intel Xeon).", "Together these used 56 vCPU-minutes."]}}